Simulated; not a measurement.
{"formula": "K2GeSe4", "space_group": "P2_1/c", "property": "band gap under pressure", "method": {"name": "r²SCAN+rVV10, from cells of slightly less and more volume with the shape and atoms relaxed, at 0 K", "program": "dft", "known_error": "In our tests of r²SCAN on nine mostly stiff crystals without moments, the gap's dE/d ln V was on average 1.0 eV from the measured one and its dE/dP 7 meV per GPa, though a soft crystal's error per GPa can be many times that."}, "notes": ["The remaining notes are on the crystal's structure and ground state.", "The gap in r²SCAN+rVV10 is typically 20 to 30% too narrow, by our tests."], "caution": "Some of these results are doubtful; see the notes after them.", "values": {"gap_slope_with_pressure_meV_per_GPa": -27.8, "gap_slope_with_log_volume_eV": 0.51, "least_direct_gap_slope_with_log_volume_eV": 0.75, "hydrostatic_bulk_modulus_GPa": 18.5}, "structure": {"cell": {"a": 11.92, "b": 8.136, "c": 8.894, "beta": 105.4}, "sites": [["K", "4e", 0.0482, 0.0709, 0.2253], ["K", "4e", 0.3488, 0.0858, 0.6864], ["Ge", "4e", 0.2566, 0.6308, 0.542], ["Se", "4e", 0.1234, 0.6687, 0.0383], ["Se", "4e", 0.1999, 0.1309, 0.9548], ["Se", "4e", 0.3584, 0.5414, 0.8032], ["Se", "4e", 0.4235, 0.7209, 0.4523]], "relaxed_in": "r²SCAN+rVV10", "starting_structure": "a calculated one from the Materials Project"}, "ground_state": {"method": "r²SCAN+rVV10", "program": "dft", "energy_above_hull_meV_per_atom": 0, "band_gap_eV": 2.1, "magnetic_order": "none"}, "notes_on_the_results": {"notes": ["With 2% less and more volume (steps of 0.02 in ln V), and the shape and atoms relaxed, the pressure changes by +0.39 and −0.35 GPa, which is a bulk modulus of 18.5 GPa. Each 1% of volume changes a by 0.29%, b by 0.44% and c by 0.30%, and the angles too.", "The r²SCAN+rVV10 gap changes by −10 meV when squeezed and by +10 meV when stretched, so dE/d ln V is 0.51 eV and dE/dP is −27.8 meV per GPa.", "The least direct gap changes by −16 meV when squeezed and by +13 meV when stretched, so its dE/d ln V is 0.75 eV and its dE/dP is −40.5 meV per GPa.", "A slope of under 1 eV in the volume is within the method's error, so even its sign is unsure.", "The remaining notes are on the crystal's structure and ground state.", "Learned potentials relaxed some other structures of this formula and put them higher, and DFT didn't calculate them, so one may still be lower."]}, "run_times": {"this_property": ["r²SCAN+rVV10 relaxation in a fixed cell, 7 runs (28 atoms, 54 k-points): from 62 s (3 steps) to 2.3 min (7 steps) on 16 vCPUs (Intel Xeon), summing to 12 min.", "r²SCAN+rVV10 single point with band energies, 3 runs (28 atoms, 12 k-points, bands at 26 k-points): 18 to 34 s each on 16 vCPUs (Intel Xeon), summing to 82 s.", "Together these used 3.4 vCPU-hours."]}}